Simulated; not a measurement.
{"formula": "EuIn2As2", "space_group": "P6_3/mmc", "property": "relaxed structure and ground state", "method": {"name": "PBEsol", "program": "dft", "in_general": "The crystal is relaxed with density functional theory in a plane-wave PAW code, using PBEsol, a GGA functional, with spin. DFT starts from a learned potential's guess (PET-MAD or PET-OMat) where that lies near the starting structure, and from the starting structure too where the guess goes far. A few collinear magnetic orders are tried wherever a moment survives, and the relaxation keeps the starting symmetry unless such an order lowers it. All this is at 0 K, for perfectly ordered crystals, without zero-point energy, spin–orbit coupling, a Hubbard U or long-range dispersion forces.", "caveats": ["PBEsol puts Eu's filled 4f levels too high, which narrows the gap of a compound of divalent Eu or closes it, and its volume can be 10% too small."]}, "notes": ["PBEsol puts Eu's filled 4f levels too high, which narrows the gap of a compound of divalent Eu or closes it, and its volume can be 10% too small."], "caution": "Some of these results are doubtful; see the notes after them.", "structure": {"cell": {"a": 4.21, "c": 17.504}, "sites": [["Eu", "2a", 0, 0, 0], ["In", "4f", "1/3", "2/3", 0.1706], ["As", "4f", "1/3", "2/3", 0.6031]], "relaxed_in": "PBEsol", "starting_structure": "a measured one from the Crystallography Open Database", "before_relaxation": {"space_group": "P6_3/mmc", "cell": {"a": 4.207, "c": 17.889}, "sites": [["Eu", "2a", 0, 0, 0], ["In", "4f", "1/3", "2/3", 0.1727], ["As", "4f", "1/3", "2/3", 0.6075]]}}, "values": {"volume_Å3_per_atom": 26.87, "density_g_per_cm3": 6.57, "formation_energy_eV_per_atom": -0.62, "band_gap_eV": 0.0, "magnetic_order": "ferromagnetic", "net_spin_moment_μB_per_formula_unit": 7.0, "largest_atomic_spin_moment_μB": 6.77}, "measured": ["Measured at 90 K: a = 4.207 Å and c = 17.889 Å (Goforth et al., Inorganic Chemistry, 2008; COD 4306483). The relaxed volume is 2.0% smaller. In the measured cell, the relaxed fractional coordinates put every atom within 0.08 Å of its measured place."], "notes_on_the_results": {"notes": ["Relaxed EuIn₂As₂: space group P6_3/mmc, 10 atoms in the primitive cell, 26.87 Å³ per atom, 6.57 g/cm³", "Neighbours: Eu has 6 As at 3.03 Å [EuAs₆ octahedron]. In has 3 As at 2.70 Å and 1 In at 2.78 Å [InAs₃, with angles of 102°]. As has 3 In at 2.70 Å and 3 Eu at 3.03 Å. The shortest Eu–In distance is 3.85 Å.", "Formation energy: −0.620 eV per atom, from bcc Eu (space group Im-3m, antiferromagnetic in PBEsol), tetragonal In (space group I4/mmm) and grey As (space group R-3m).", "Magnetism: undecided, since the lowest states are too close to rank with confidence. One has opposed spins and no net moment, and the results here are for another, which is ferromagnetic, with a net moment of 7.00 μB per formula unit (μ₀M = 0.607 T). The moments within atomic spheres, whose radii are about 0.4 of each atom's shortest bond and so grow with it, are Eu 6.77 μB.", "This is the lowest state found from eight collinear starts. On the structure relaxed from parallel spins, rougher runs with fewer k-points give the states these energies in meV per Eu, by the share of Eu–Eu pairs that are opposed: parallel, 0; none at 4.21 Å and half at 8.75 Å, +2.5; none at 4.21 Å and all at 8.75 Å, +3.6; 1/3 at 4.21 Å and none at 8.75 Å, +10.3. With the full k-points, and relaxed only where that promised a gain, the best other state of short period lies 2.7 meV per Eu higher. An order that turns over less often, as with two layers up and two down, or unevenly, as with one spin in four, lies closer to parallel spins, at +1.7 meV per Eu with the full k-points, but isn't counted as the best other state. The list leaves out further states, from +14.4 up.", "Band gap (PBEsol): none, as the valence and conduction bands overlap, by at least 0.50 eV. The density of states at the Fermi level, averaged over about 0.1 eV, is 0.10 per eV per atom. Its spin polarisation is 92%, in favour of the majority spin. But PBEsol puts europium's filled 4f states too high, which often closes a gap, and makes what is said of the two spins unreliable. The electrons here nearly fill whole bands, so the real crystal may well be a semiconductor."], "on_the_method": {"caveats": ["The density of states at the Fermi level, averaged over about 0.1 eV, is 0.10 per eV per atom. Its spin polarisation is 92%, in favour of the majority spin. But PBEsol puts europium's filled 4f states too high, which often closes a gap, and makes what is said of the two spins unreliable."]}}, "run_times": {"this_calculation": ["PBEsol single point, 8 runs (spin-polarised): from 17 s (10 atoms, 162 k-points, light settings) to 2.0 min (10 atoms, 576 k-points) on 4 vCPUs (Intel Xeon), summing to 5.8 min.", "PBEsol single point, 7 runs (spin-polarised): from 11 s (20 atoms, 100 k-points, light settings) to 94 s (40 atoms, 72 k-points, light settings) on 16 vCPUs, summing to 4.6 min.", "PBEsol relaxation (10 atoms, 243 k-points, spin-polarised, 6 steps): 9 s on 16 vCPUs (AMD EPYC).", "PBEsol single point with band energies, 2 runs (10 atoms, 576 k-points, spin-polarised): 27 s (bands at 245 k-points) and 52 s (bands at 96 k-points) on 16 vCPUs.", "PBEsol single point with band energies, 2 runs (10 atoms, 576 k-points, spin-polarised): 97 s (bands at 8 k-points) and 1.9 min (bands at 11 k-points) on 4 vCPUs (Intel Xeon).", "Together these used 2.2 vCPU-hours."]}}